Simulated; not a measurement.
{"formula": "KLiPuO3", "space_group": "P2_1/m", "property": "refractive index and optical absorption", "method": {"name": "r²SCAN by independent particles, moved to HSE06's gap, without excitons, local fields, phonons or spin–orbit coupling", "program": "dft", "known_error": "We have no test on magnets, and in our tests on 54 other crystals with direct gaps over 1.2 eV, it missed the refractive index measured below the gap by 3% on average."}, "notes": ["Spin–orbit coupling, which is left out, splits a partly filled f shell, and may change the gap and this spectrum markedly.", "The onsets share the error of HSE06's gap. We have no test on such magnets, and in our tests on four magnetic dioxides of actinides HSE06 missed the measured gap by 0.3 eV on average.", "Coordinates of k are in the reciprocal axes of the conventional cell.", "The remaining notes are on the crystal's structure and ground state.", "A partly filled 5f shell has several states in r²SCAN, and a calculation can end in one that is up to 0.1 eV per atom above the lowest, with another gap and another ranking of the magnetic orders.", "r²SCAN puts the filled 5f levels of plutonium too high and the empty ones too low, so the real gap may be much wider than r²SCAN's, as it was by 1.5 to 2 eV in our tests of three dioxides.", "With spin–orbit coupling a gap in r²SCAN is usually too narrow, so it needn't be nearer the real one than the gap without.", "r²SCAN can choose the wrong magnetic order, or give one to a crystal that really has none."], "caution": "Some of these results are doubtful; see the notes after them.", "values": {"refractive_index_at_long_wavelengths": 1.86, "electronic_permittivity": 3.48, "refractive_index_at_589_nm": 1.94, "refractive_index_at_589_nm_by_polarisation": {"at 34° from c": 1.72, "at 49° from a": 2.01, "along b": 2.06}, "birefringence_at_long_wavelengths": 0.259, "birefringence_at_589_nm": 0.344, "abbe_number": 11, "onset_of_direct_absorption_at_1_per_μm_eV": 2.86, "onset_above_band_gap_eV": 0.2, "onset_of_direct_absorption_at_10_per_μm_eV": 3.41, "direct_absorption_at_589_nm_per_μm": 0, "efficiency_of_an_ideal_solar_cell_0.5_μm_thick_by_direct_absorption_percent": 5.7}, "structure": {"cell": {"a": 7.444, "b": 3.537, "c": 7.53, "beta": 105.26}, "sites": [["K", "2e", 0.2517, 0.25, 0.2971], ["Li", "2e", 0.9067, 0.25, 0.4282], ["Pu", "2e", 0.3377, 0.25, 0.823], ["O", "2e", 0.0515, 0.25, 0.6748], ["O", "2e", 0.6399, 0.25, 0.3502], ["O", "2e", 0.6459, 0.25, 0.9698]], "relaxed_in": "r²SCAN", "starting_structure": "a calculated one from the Alexandria database"}, "ground_state": {"method": "r²SCAN", "program": "dft", "energy_above_hull_meV_per_atom": 44, "magnetic_order": "ferromagnetic", "kind_of_order_is_decided_in_this_method": false}, "notes_on_the_results": {"notes": ["Every transition is moved up by 1.94 eV, which makes the least direct gap 2.86 eV, as in HSE06. The band gap in HSE06 is 2.65 eV, and without phonons nothing is absorbed between the two.", "The transition across r²SCAN's least direct gap, at the zone-boundary point k = (0, 0, 0.5), is forbidden or nearly so: its Kane energy 2|p|²/m is under 0.01 eV. No transition at that point up to 3.0 eV higher has a mean Kane energy of 1 eV.", "Some polarisation reaches 1 per μm at 2.86 eV, and at 3.41 eV all of them do, a spread of 0.55 eV. The first polarisation lies along b and the last at 37° from a, 90° apart.", "Up to 10 eV, the mean ε₂, smoothed by 0.1 eV, has peaks of 0.84 at 3.0 eV, 2.0 at 3.8 eV and 3.1 at 8.0 eV.", "Sunlight (AM1.5G) offers 4.5 mA/cm² above the band gap of 2.65 eV, of which a film 500 nm thick on a mirror, with no reflection at its front, absorbs 2.7 by direct transitions. With only the radiative loss of a perfect absorber with that gap, a film's efficiency would be 5.7%. That is as uncertain as the absorption near the edge.", "The shift exceeds the gap that it corrects, so the strength of the absorption near the edge is uncertain. Where that absorption is strong, the index is uncertain too, even at long wavelengths. In a magnet one shift for all transitions is crude, and those within an ion's own shell, which colour many such crystals, are missing. With Pu, spin–orbit coupling could lower the edge by anything from almost nothing to about 1.2 eV, and no value from this spectrum is corrected for that. If p, d or f levels of Pu form a band edge, spin–orbit coupling mixes them, which can brighten a weak or forbidden transition, though not one that parity forbids, and can shrink the spread between polarisations. r²SCAN misplaces the f levels of Pu, so the transitions from or to them are unreliable.", "The remaining notes are on the crystal's structure and ground state.", "The ground state's moments on plutonium are the spins alone, without the orbital moments that spin–orbit coupling brings. The real moments on plutonium, and their order, may be quite different, or they may vanish.", "The magnetic order is undecided, since the lowest states are too close to rank with confidence."]}, "run_times": {"this_property": ["HSE06 single point with band energies, 2 runs (12 atoms, 48 k-points, bands at 7 k-points, spin-polarised): 3.5 to 5.4 min each on 16 vCPUs (Intel Xeon).", "PBEsol+U single point, 2 runs (12 atoms, 18 k-points, spin-polarised): 9 to 14 s each on 4 vCPUs (Intel Xeon).", "PBEsol+U search for the lowest filling of the orbitals (12 atoms, 18 k-points, spin-polarised, light settings): 52 s on 4 vCPUs (Intel Xeon).", "r²SCAN single point with independent-particle optics, 2 runs (12 atoms, 240 k-points, spin-polarised): 40 s (1 k-point for the optics, 41 empty bands) and 7.0 min (64 empty bands, k·p interpolation between the k-points) on 16 vCPUs (Intel Xeon).", "Together these used 4.5 vCPU-hours."]}}